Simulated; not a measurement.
{"formula": "YSc5Au6", "space_group": "Immm", "property": "optical response and colour of a metal", "method": {"name": "r²SCAN", "program": "dft", "known_error": "In our tests on 21 metals, its reflectance near 633 nm missed the measured one by 4 percentage points in the median, but by 19 to 28 in copper, TiN and AuAl₂, and in an earlier test by 38 in VN."}, "notes": ["The spectrum is that of independent particles, without local fields or spin–orbit coupling. The free electrons' damping isn't calculated, but taken as 0.1 eV. The transitions between bands are smeared by 0.1 eV, and their lifetimes, which would smooth peaks and dips, are left out.", "A reflectance is a flat surface's at normal incidence, and the colour is that of its mirror reflection in daylight. They and ε are means over polarisations. The film is free-standing and has that mean ε, and the sunlight is AM1.5G. The sphere is far smaller than the wavelength, and a value for a range is a mean over photon energy. The dip is the lowest clear local minimum from 390 to 750 nm, and its place is only rough.", "r²SCAN puts the filled d bands of Au too high, so any transitions from them begin too low, in a true metal by some tenths of an eV.", "The lowest plasmon is taken as the first energy at which ε₁ rises through zero with an ε₂ under 2, or under 5 if that zero is sharp. The strongest peak of energy loss can lie far higher. Over 8 eV ε₁ often grazes zero, so the plasmon can be many eV wide, and another zero could have counted. Its energy hasn't been tested against measurement."], "structure": {"cell": {"a": 4.819, "b": 6.889, "c": 14.44}, "sites": [["Y", "2a", 0, 0, 0], ["Sc", "2d", 0.5, 0, 0.5], ["Sc", "4i", 0, 0, 0.3307], ["Sc", "4j", 0.5, 0, 0.1638], ["Au", "4h", 0, 0.2275, 0.5], ["Au", "8l", 0, 0.2637, 0.1725]], "relaxed_in": "r²SCAN", "starting_structure": "a calculated one from the Alexandria database"}, "values": {"unscreened_plasma_energy_of_free_electrons_eV": 4.73, "polarisation_of_plasmon_and_onset": "none, as they are those of the mean ε", "lowest_plasmon_eV": 11.96, "interband_onset_eV": null, "reflectance_percent": {"450 nm": 28, "550 nm": 33, "633 nm": 50, "650 nm": 52}, "permittivity_at_633_nm": {"ε1": -3.5, "ε2": 6.6}, "dip_in_reflectance": {"wavelength_nm": 490, "reflectance_percent": 25}, "interband_ε2": {"0.5 eV": 76, "0.75 eV": 32, "1 eV": 15, "1.25 eV": 8.5, "1.5 eV": 7.1, "2 eV": 6.0, "3 eV": 8.0, "5 eV": 7.3}, "plasmonic_quality_−ε1/ε2_at_633_nm": 0.54, "colour_CIELAB": {"L*": 66, "a*": 15, "b*": 11, "C*": 18}, "sunlight_absorbed_by_an_opaque_piece_percent": 41, "daylight_through_a_10_nm_film_percent": 58, "width_of_hyperbolic_range_eV": 0.0, "absorption_of_a_small_sphere_in_water_um2_per_um3": {"400 to 700 nm": 26, "700 to 1350 nm": 8.6}, "mean_interband_ε2_from_800_to_2500_nm": 23}, "ground_state": {"method": "r²SCAN", "program": "dft", "energy_above_hull_meV_per_atom": 19, "magnetic_order": "none"}, "notes_on_the_results": {"notes": ["The free electrons' plasma energy is 4.73 eV (4.7 along a, 4.7 along b and 4.8 along c). The mean ε₁ first rises through zero at 2.29 eV, but with an ε₂ of 5.1 that is too damped to count as a plasmon. The lowest zero that is sharp, or has little loss, is the plasmon at 11.96 eV.", "Up to 8 eV, the mean ε₂ of the transitions between bands has local peaks of 9.3 at 4.2 eV and 12 at 5.7 eV. It is already over 1 at 0.3 eV, the lowest energy that is looked at, so no onset is given. A clear window, in which it stays under 1 just above the plasmon, is looked for only where the plasmon lies under 5 eV.", "Between 0.5 and 5 eV, a small sphere of it in water absorbs with its most prominent peak at 2.13 eV, where its cross-section for each volume is 37 μm² per μm³ and ε is −1.7 + 5.6i for the polarisation that absorbs most. The sphere's plasmon needs ε₁ near −3.5 and a small ε₂.", "From 5.74 eV to 5.92 eV, ε₁ is negative for one polarisation and positive for another. But to count as hyperbolic it has to be larger in size than ε₂ in both, and no such range is 0.05 eV wide. Within that stretch it comes nearest at 5.77 eV, where ε is −0.37 + 12i along a, 0.34 + 11i along b and −0.12 + 12i along c."]}, "run_times": {"this_property": ["r²SCAN single point with independent-particle optics (12 atoms, 243 k-points, 191 bands, k·p interpolation between the k-points): 3.4 min on 4 vCPUs (AMD EPYC)."]}}